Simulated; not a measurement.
{"material": "SrHf₀.₅Ge₀.₅O₃/BaGeO₃ on BaGeO₃(001)", "family": "junctions of perovskite oxides", "design": {"substrate": "BaGeO3", "face": "001", "first": "SrHf0.5Ge0.5O3", "second": "BaGeO3"}, "method": "PAW at 520 eV. Each layer is relaxed in r²SCAN as a strained bulk crystal. Its band edges are those of a dielectric-dependent hybrid, which is PBE0 with its share of exact exchange set once to the inverse of the layer's electronic permittivity in r²SCAN. r²SCAN adds the shifts from a finer k-mesh and from spin–orbit coupling. The potentials at the atoms of an r²SCAN superlattice line up the two layers, whose middles are held while the interfaces relax, and the barriers are the mean of its two interfaces'.", "check_against_measurements": {"summary": "The barrier for holes was compared with five measured junctions (Schafranek et al., 2011; Treske et al., 2015; Baniecki et al., 2017; Kim et al., 2019; Hoffmann et al., 2026), which are too few for a verdict. Two of the five are photoemission values that their authors think 0.3 and 0.4 eV too small, and two more junctions were left out since laboratories disagree. Its mean error was 0.58 eV in a value, more than the measured values' mean size of 0.34 eV, and 0.43 eV in a change between two junctions, which beats predicting no change (0.73 eV) only through one of the five. Two barriers calculated as 1.1 eV were measured as 0.16 and 0.30 eV, and one calculated as −0.54 eV as 0.15 eV. HSE06, which hadn't been chosen beforehand, did better on the same five, with 0.37 eV in a value and 0.16 eV in a change. The barrier for electrons did worse than predicting no change, with a mean error of 1.2 eV on six junctions, whose values were derived from valence offsets and gaps, or from tunnelling fits that their authors call underestimates (Kim et al., 2017 and 2019; Cho et al., 2021). Alloys and the gaps are unchecked.", "properties": {"barrier for holes": {"bar": "missed, with too few cases, an error in a change of 0.43 eV, against a bar of 0.35 and 0.73 for predicting no change, and an error in a value of 0.58 eV, against a bar of 0.17", "least_change_taken_as_resolved": "0.75 eV"}}, "failed": {"barrier for electrons": "an error in a change of 0.83 eV, against a bar of 0.13 and 0.27 for predicting no change"}}, "no_result": "A layer has next to no gap in r²SCAN, so it has no permittivity to set the hybrid by.", "run_times": ["r²SCAN relaxation of a strained layer in the DFT code, 4 runs (20 atoms): 23 to 171 s each on 16 vCPUs (AMD EPYC, Intel Xeon).", "r²SCAN bands and permittivity of a strained layer in the DFT code (20 atoms): 226 s on 16 vCPUs (Intel Xeon).", "r²SCAN bands and permittivity of a strained layer in the DFT code, with no result: 7 s on 16 vCPUs (AMD EPYC).", "r²SCAN relaxation of the superlattice (120 atoms): 393 s on 16 vCPUs (Intel Xeon)."]}